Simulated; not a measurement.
{"formula": "KNd(SO4)2", "space_group": "P-1", "property": "electric field gradients and quadrupole couplings", "method": {"name": "r²SCAN", "program": "our DFT code", "known_error": "In our tests on 74 crystals, 83 quadrupole couplings of various elements lay typically 10% from the measured ones, and within 25% four times in five, though small ones can be far off."}, "notes": ["The gradients are for atoms at rest. Vzz is the tensor's principal value of largest size. A coupling is the size of eQVzz/h, for the isotope's tabulated quadrupole moment Q (Stone, IAEA, INDC(NDS)-0833, 2021). A site's number counts its element's sites in the structure's order.", "Any hyperfine field from the 4f moments of Nd is left out.", "The remaining notes are on the crystal's structure and ground state.", "Nd is calculated as trivalent, with its 4f electrons held in the core, so their moment and levels are left out. Its PAW file is pslibrary's, regenerated with an added f projector that was set by agreement with VASP.", "The gap in r²SCAN is usually too narrow, but the 4f levels that are left out, above all Pr's and Tb's, can really lie inside a wide gap, and make the real one narrower still."], "caution": "Some of these results are doubtful; see the notes after them.", "structure": {"cell": {"a": 5.427, "b": 6.955, "c": 8.447, "alpha": 86.06, "beta": 88.56, "gamma": 88.26}, "sites": [["K", "2i", 0.2487, 0.1512, 0.3131], ["Nd", "2i", 0.185, 0.3187, 0.7961], ["S", "2i", 0.2581, 0.6731, 0.4309], ["S", "2i", 0.2788, 0.8014, 0.954], ["O", "2i", 0.037, 0.8061, 0.4248], ["O", "2i", 0.123, 0.6395, 0.9136], ["O", "2i", 0.164, 0.8783, 0.0978], ["O", "2i", 0.2225, 0.5359, 0.3069], ["O", "2i", 0.2758, 0.5773, 0.5904], ["O", "2i", 0.288, 0.9507, 0.8222], ["O", "2i", 0.4673, 0.2737, 0.0136], ["O", "2i", 0.4828, 0.7848, 0.3927]], "relaxed_in": "r²SCAN", "starting_structure": "a calculated one from the Materials Project"}, "values": {"sites": {"K": {"Vzz_1e21_V_per_m2": 2.04, "asymmetry": 0.48, "Vzz_axis": "at 88° to its shortest bond (to O)", "isotope": "39K", "quadrupole_coupling_size_MHz": 2.98, "highest_NQR_line_MHz": 1.54}, "Nd": {"Vzz_1e21_V_per_m2": null}, "S1": {"Vzz_1e21_V_per_m2": 0.58, "asymmetry": 0.45, "isotope": "33S", "quadrupole_coupling_size_MHz": 0.97, "highest_NQR_line_MHz": 0.501}, "S2": {"Vzz_1e21_V_per_m2": -1.04, "asymmetry": 0.72, "isotope": "33S", "quadrupole_coupling_size_MHz": 1.74, "highest_NQR_line_MHz": 0.943}, "O1": {"Vzz_1e21_V_per_m2": 13.0, "asymmetry": 0.15, "isotope": "17O", "quadrupole_coupling_size_MHz": 8.06, "highest_NQR_line_MHz": 2.41}, "O2": {"Vzz_1e21_V_per_m2": 13.4, "asymmetry": 0.17, "isotope": "17O", "quadrupole_coupling_size_MHz": 8.31, "highest_NQR_line_MHz": 2.48}, "O3": {"Vzz_1e21_V_per_m2": 13.2, "asymmetry": 0.2, "isotope": "17O", "quadrupole_coupling_size_MHz": 8.15, "highest_NQR_line_MHz": 2.43}, "O4": {"Vzz_1e21_V_per_m2": 13.1, "asymmetry": 0.16, "isotope": "17O", "quadrupole_coupling_size_MHz": 8.11, "highest_NQR_line_MHz": 2.42}, "O5": {"Vzz_1e21_V_per_m2": 13.7, "asymmetry": 0.11, "isotope": "17O", "quadrupole_coupling_size_MHz": 8.49, "highest_NQR_line_MHz": 2.54}, "O6": {"Vzz_1e21_V_per_m2": 13.5, "asymmetry": 0.13, "isotope": "17O", "quadrupole_coupling_size_MHz": 8.38, "highest_NQR_line_MHz": 2.51}, "O7": {"Vzz_1e21_V_per_m2": 13.7, "asymmetry": 0.1, "isotope": "17O", "quadrupole_coupling_size_MHz": 8.48, "highest_NQR_line_MHz": 2.54}, "O8": {"Vzz_1e21_V_per_m2": 13.5, "asymmetry": 0.2, "isotope": "17O", "quadrupole_coupling_size_MHz": 8.35, "highest_NQR_line_MHz": 2.49}}}, "ground_state": {"method": "r²SCAN", "program": "our DFT code", "energy_above_hull_meV_per_atom": 5, "magnetic_order_without_4f_moments": "none"}, "notes_on_the_results": {"notes": ["In 10²¹ V/m², Vzz comes out as −6.75 (asymmetry 0.99) at Nd. That isn't given as a value, since the 4f electrons are frozen as a round shell, which leaves out their own gradient.", "Where the asymmetry is near 1, Vzz's sign and axis say little.", "The remaining notes are on the crystal's structure and ground state.", "The crystal lies 5 meV per atom above another structure of this formula, a measured one (COD 1540153) in space group P2_1/c."]}, "run_times": {"this_property": ["Our DFT code, r²SCAN single point with electric field gradients (24 atoms, 120 k-points): 13 s on 16 vCPUs (AMD EPYC)."]}}